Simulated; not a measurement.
{"formula": "GeS", "space_group": "Pnma", "property": "point defect", "of": {"defect": "Al on Ge's site"}, "method": {"name": "r²SCAN+rVV10 supercell at one k-point, searched from several starting structures in PBEsol, corrected for its size, and set against HSE06's band edges", "program": "VASP 6.6.1, with our DFT code for the band edges and the permittivity, and pydefect 0.10.1 for the correction", "known_error": "Twenty donors' levels were 0.15 eV from measured ones on average, but the seven deeper than 0.1 eV were 0.4 off and the worst 1.4; formation energies were 0.5 eV off for Schottky and Frenkel pairs, nearly all in halides, and a like calculation of neutral oxygen vacancies was 0.8 eV off."}, "notes": ["Charges from +1 to −1 were calculated, in a supercell of 48 atoms whose images lie 9.6 Å apart. There, at one mean-value k-point, away from Γ, VASP relaxed seven defect structures with PBEsol, and then, with r²SCAN+rVV10, the best at each charge that the defect held. A relaxation stops, often at its first step in the second functional, once it is predicted to gain under 4 meV more in the first or 8 meV in the second, and that gain is counted. One that runs out of steps may have up to 50 meV left. The size correction (after Kumagai and Oba) uses a static permittivity of 16 to 20 by axis.", "The remaining notes are on the crystal's structure and ground state.", "The gap in r²SCAN+rVV10 is typically 20 to 30% too narrow, by our tests."], "caution": "Some of these results are doubtful; see the notes after them.", "values": {"host_band_gap_eV": 1.69, "stable_charges": [1, 0, -1], "transition_levels": [{"charges": "+1/0", "above_valence_band_eV": 0.79, "below_conduction_band_eV": 0.9}, {"charges": "0/-1", "above_valence_band_eV": 0.96, "below_conduction_band_eV": 0.73}], "formation_energy_with_fermi_level_at_valence_band_top_eV": {"+1": 0.95, "0": 1.74, "-1": 2.69}, "formation_energy_with_fermi_level_in_mid_gap_eV": 1.74, "growth_for_these_energies": {"favours_the_defect": "most", "chemical_potentials_from_elements_at_0_K_eV": {"Al": -2.25, "Ge": 0.0}, "in_equilibrium_with": ["the phases into which the crystal would decompose, in its place", "elemental Ge", "solid Al₂S₃ from the Materials Project"]}, "unpaired_electrons": {"+1": 0, "0": 1, "-1": 0}, "capture_of_a_carrier": {"charge_before": -1, "captures": "hole", "zero_phonon_line_eV": 0.96, "relaxation_energy_eV": 0.42, "mean_phonon_energy_meV": 21, "huang_rhys_factor": 19.6, "classical_barrier_to_nonradiative_capture_eV": 0.18, "emission_peak_if_radiative_eV": 0.54, "emission_width_at_300_K_eV": 0.35}}, "structure": {"cell": {"a": 10.573, "b": 3.605, "c": 4.424}, "sites": [["Ge", "4c", 0.1244, 0.25, 0.1302], ["S", "4c", 0.3476, 0.25, 0.9902]], "relaxed_in": "r²SCAN+rVV10", "starting_structure": "a measured one from the Crystallography Open Database"}, "ground_state": {"method": "r²SCAN+rVV10", "program": "our DFT code", "energy_above_hull_meV_per_atom": 20, "magnetic_order": "none"}, "notes_on_the_results": {"notes": ["Aligned by the mean electrostatic potential, HSE06's valence-band top lies 0.20 eV below r²SCAN+rVV10's, and its conduction-band bottom 0.21 eV above r²SCAN+rVV10's, whose gap is 1.28 eV with the supercell's settings. Unless it is said below, a deep level stays put while those edges move, so its depth changes by that edge's shift.", "At a charge of −1, it has 3 S at 2.37 to 2.41 Å and 2 Ge at 2.83 to 2.87 Å, where Ge had 3 S at 2.43 Å, and lies 0.3 Å off the site. At a charge of 0, with one unpaired electron, it has 3 S at 2.33 to 2.40 Å, where Ge had 3 S at 2.43 Å, and lies 0.4 Å off the site. At a charge of +1, it has 4 S at 2.30 to 2.53 Å, where Ge had 3 S at 2.43 Å, and lies 0.8 Å off the site, and one S atom has moved 0.8 Å towards the defect's site.", "These energies put the crystal 20 meV per atom above its competing phases of other formulas, which is within the functional's error, so it is taken as level with them, which narrows the chemical potentials' range or fixes them.", "At a charge of −1 the defect can capture a hole from the valence-band top, which frees 0.96 eV. The atoms then move, by 5.4 amu^½ Å in mass-weighted distance, and give 0.42 eV to phonons, so the emission peaks at 0.54 eV. Of that relaxation, 0.05 eV is the correction for the cell's size, mostly for the ions' polarisation beyond it. The motion and its forces are only those within the cell. By the forces that set off that motion, the phonons' mean energy is 21 meV, and so the Huang–Rhys factor is 20. That makes the band 0.22 eV wide at half its height in the cold, and 0.35 eV at 300 K. The two states' parabolas cross 0.18 eV up, which is the classical barrier to capture without light. Any error in HSE06's gap passes into these energies. Stiff modes rule the phonons' mean energy, so the Huang–Rhys factor is a lower bound. In our tests in GaN, this method's emission peaks were 0.15 to 0.9 eV too low.", "The charge 0 is stable by only 0.08 eV, which is within this method's error, so it may not be stable at all. Only the nearest neighbours are listed, so longer bonds may be left out."]}, "run_times": {"this_property": ["Our DFT code, r²SCAN single point, 2 runs (8 atoms): 4 s (60 k-points) and 7 s (240 k-points) on 4 vCPUs (AMD EPYC).", "Our DFT code, r²SCAN single point with band energies, 3 runs (8 atoms): from 4 s (60 k-points, bands at 14 k-points) to 10 s (60 k-points, bands at 100 k-points) on 4 vCPUs (AMD EPYC), summing to 21 s.", "Our DFT code, HSE06 single point with band energies (8 atoms, 96 k-points, bands at 3 k-points): 56 s on 16 vCPUs (AMD EPYC).", "Our DFT code, r²SCAN DFPT Γ-point phonons, permittivity and Born charges with their ground state (8 atoms, 120 k-points, 576-point k-mesh for the density and further k-points of its own for the field's response): 55 s on 16 vCPUs (AMD EPYC).", "pydefect, finite-size charge corrections, 7 runs: 2 to 3 s each on 4 vCPUs (AMD EPYC), summing to 16 s.", "Its runs, timed or not, include those on the perfect crystal, and any on an element, but not those behind its hull of competing phases."]}}